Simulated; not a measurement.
{"formula": "AgC2N2H4S", "space_group": "P-1", "property": "infrared spectrum", "method": {"name": "r²SCAN+rVV10, from the harmonic vibrations at Γ and the Born charges, with the response to a field in r²SCAN", "program": "dft", "known_error": "In our tests of r²SCAN on 200 measured infrared and Raman lines of 41 crystals, half of the frequencies were within 1.6% and nine in ten within 7%, soft ones worst, but no intensity was compared with a measurement."}, "notes": ["By symmetry, the optical modes are 30Ag, seen in Raman spectra alone; and 27Au, seen in infrared spectra alone.", "Only a few kinds of bond are examined in naming a mode's motion, so it may also stretch others.", "The lines are at their harmonic, transverse frequencies. Stability away from Γ wasn't calculated. Intensities are areas, averaged over directions and for a mole of the formula as it's written. A relative one has the largest as 100, and is null where symmetry forbids the line. Only the main shares of the kinetic energy are given.", "Harmonic stretches of bonds to H lie several per cent above the real ones.", "The remaining notes are on the crystal's structure and ground state.", "r²SCAN+rVV10 puts Cu's and Ag's filled d levels too high, so such a compound's gap is typically 0.6 to 1.1 eV too narrow, and can close."], "caution": "The crystal's structure or ground state is in some doubt; see the notes after the results.", "values": {"infrared_active_lines": 27, "strongest_line_cm-1": 2128, "its_intensity_km_per_mol": 1108, "total_intensity_km_per_mol": 2422, "highest_polar_longitudinal_frequency_cm-1": 3481, "lines": [{"frequency_cm-1": 37, "symmetry": "Ag", "relative_intensity": null, "raman_active": true, "kinetic_energy": "Ag 88%"}, {"frequency_cm-1": 47, "symmetry": "Ag", "relative_intensity": null, "raman_active": true, "kinetic_energy": "Ag 89%"}, {"frequency_cm-1": 55, "symmetry": "Au", "relative_intensity": 2, "raman_active": false, "kinetic_energy": "Ag 44%, S 24%, N 16%"}, {"frequency_cm-1": 76, "symmetry": "Au", "relative_intensity": 2, "raman_active": false, "kinetic_energy": "Ag 44%, S 24%, N 15%"}, {"frequency_cm-1": 79, "symmetry": "Ag", "relative_intensity": null, "raman_active": true, "kinetic_energy": "Ag 43%, S 33%"}, {"frequency_cm-1": 87, "symmetry": "Ag", "relative_intensity": null, "raman_active": true, "kinetic_energy": "S 48%, Ag 24%, N 15%"}, {"frequency_cm-1": 101, "symmetry": "Ag", "relative_intensity": null, "raman_active": true, "kinetic_energy": "S 69%, Ag 17%"}, {"frequency_cm-1": 114, "symmetry": "Au", "relative_intensity": 0, "raman_active": false, "kinetic_energy": "N 41%, C 26%, S 25%"}, {"frequency_cm-1": 122, "symmetry": "Ag", "relative_intensity": null, "raman_active": true, "kinetic_energy": "N 72%"}, {"frequency_cm-1": 134, "symmetry": "Au", "relative_intensity": 1, "raman_active": false, "kinetic_energy": "N 47%, S 26%, C 19%", "motion": "turns SCN groups"}, {"frequency_cm-1": 141, "symmetry": "Au", "relative_intensity": 0, "raman_active": false, "kinetic_energy": "S 41%, C 27%, N 21%"}, {"frequency_cm-1": 163, "symmetry": "Ag", "relative_intensity": null, "raman_active": true, "kinetic_energy": "H 34%, C 26%, N 21%"}, {"frequency_cm-1": 168, "symmetry": "Au", "relative_intensity": 2, "raman_active": false, "kinetic_energy": "N 54%, C 34%"}, {"frequency_cm-1": 182, "symmetry": "Ag", "relative_intensity": null, "raman_active": true, "kinetic_energy": "N 34%, C 27%, H 22%"}, {"frequency_cm-1": 188, "symmetry": "Au", "relative_intensity": 0, "raman_active": false, "kinetic_energy": "S 31%, C 28%, N 25%"}, {"frequency_cm-1": 204, "symmetry": "Ag", "relative_intensity": null, "raman_active": true, "kinetic_energy": "N 50%, S 30%"}, {"frequency_cm-1": 208, "symmetry": "Au", "relative_intensity": 2, "raman_active": false, "kinetic_energy": "N 39%, H 30%, S 21%"}, {"frequency_cm-1": 230, "symmetry": "Ag", "relative_intensity": null, "raman_active": true, "kinetic_energy": "N 48%, S 21%, C 17%"}, {"frequency_cm-1": 247, "symmetry": "Au", "relative_intensity": 2, "raman_active": false, "kinetic_energy": "C 40%, Ag 30%"}, {"frequency_cm-1": 274, "symmetry": "Ag", "relative_intensity": null, "raman_active": true, "kinetic_energy": "N 52%, C 17%"}, {"frequency_cm-1": 443, "symmetry": "Au", "relative_intensity": 0, "raman_active": false, "kinetic_energy": "N 52%, C 27%, H 16%", "motion": "shifts NH₂ groups"}, {"frequency_cm-1": 451, "symmetry": "Au", "relative_intensity": 0, "raman_active": false, "kinetic_energy": "C 62%, N 29%", "motion": "bends SCN groups"}, {"frequency_cm-1": 459, "symmetry": "Ag", "relative_intensity": null, "raman_active": true, "kinetic_energy": "C 76%, N 19%", "motion": "bends SCN groups"}, {"frequency_cm-1": 463, "symmetry": "Ag", "relative_intensity": null, "raman_active": true, "kinetic_energy": "C 76%, N 19%", "motion": "bends SCN groups"}, {"frequency_cm-1": 464, "symmetry": "Au", "relative_intensity": 0, "raman_active": false, "kinetic_energy": "C 74%, N 21%", "motion": "bends SCN groups"}, {"frequency_cm-1": 547, "symmetry": "Ag", "relative_intensity": null, "raman_active": true, "kinetic_energy": "N 65%, H 23%", "motion": "shifts NH₂ groups"}, {"frequency_cm-1": 604, "symmetry": "Au", "relative_intensity": 9, "raman_active": false, "kinetic_energy": "H 86%", "motion": "turns NH₂ groups"}, {"frequency_cm-1": 605, "symmetry": "Ag", "relative_intensity": null, "raman_active": true, "kinetic_energy": "H 85%", "motion": "turns NH₂ groups"}, {"frequency_cm-1": 769, "symmetry": "Au", "relative_intensity": 0, "raman_active": false, "kinetic_energy": "H 89%", "motion": "bends C₂H₄ groups"}, {"frequency_cm-1": 816, "symmetry": "Au", "relative_intensity": 4, "raman_active": false, "kinetic_energy": "N 39%, S 38%, C 22%", "motion": "stretches C–S"}, {"frequency_cm-1": 820, "symmetry": "Ag", "relative_intensity": null, "raman_active": true, "kinetic_energy": "N 40%, S 38%, C 22%", "motion": "stretches C–S"}, {"frequency_cm-1": 985, "symmetry": "Ag", "relative_intensity": null, "raman_active": true, "kinetic_energy": "H 73%, C 24%"}, {"frequency_cm-1": 997, "symmetry": "Ag", "relative_intensity": null, "raman_active": true, "kinetic_energy": "C 43%, H 42%"}, {"frequency_cm-1": 1031, "symmetry": "Au", "relative_intensity": 13, "raman_active": false, "kinetic_energy": "N 49%, C 37%"}, {"frequency_cm-1": 1059, "symmetry": "Ag", "relative_intensity": null, "raman_active": true, "kinetic_energy": "C 55%, N 23%, H 22%"}, {"frequency_cm-1": 1105, "symmetry": "Au", "relative_intensity": 6, "raman_active": false, "kinetic_energy": "H 81%", "motion": "turns NH₂ groups"}, {"frequency_cm-1": 1109, "symmetry": "Au", "relative_intensity": 1, "raman_active": false, "kinetic_energy": "H 98%"}, {"frequency_cm-1": 1162, "symmetry": "Ag", "relative_intensity": null, "raman_active": true, "kinetic_energy": "H 58%, C 28%", "motion": "turns NH₂ groups"}, {"frequency_cm-1": 1298, "symmetry": "Ag", "relative_intensity": null, "raman_active": true, "kinetic_energy": "H 72%, C 26%", "motion": "bends C₂H₄ groups"}, {"frequency_cm-1": 1340, "symmetry": "Au", "relative_intensity": 0, "raman_active": false, "kinetic_energy": "H 80%, C 16%", "motion": "bends C₂H₄ groups"}, {"frequency_cm-1": 1371, "symmetry": "Ag", "relative_intensity": null, "raman_active": true, "kinetic_energy": "H 92%"}, {"frequency_cm-1": 1392, "symmetry": "Au", "relative_intensity": 1, "raman_active": false, "kinetic_energy": "H 83%"}, {"frequency_cm-1": 1397, "symmetry": "Ag", "relative_intensity": null, "raman_active": true, "kinetic_energy": "H 73%, C 26%", "motion": "bends C₂H₄ groups"}, {"frequency_cm-1": 1464, "symmetry": "Ag", "relative_intensity": null, "raman_active": true, "kinetic_energy": "H 93%", "motion": "bends C₂H₄ groups"}, {"frequency_cm-1": 1480, "symmetry": "Au", "relative_intensity": 0, "raman_active": false, "kinetic_energy": "H 92%", "motion": "bends C₂H₄ groups"}, {"frequency_cm-1": 1623, "symmetry": "Ag", "relative_intensity": null, "raman_active": true, "kinetic_energy": "H 93%", "motion": "bends NH₂ groups"}, {"frequency_cm-1": 1625, "symmetry": "Au", "relative_intensity": 7, "raman_active": false, "kinetic_energy": "H 93%", "motion": "bends NH₂ groups"}, {"frequency_cm-1": 2128, "symmetry": "Au", "relative_intensity": 100, "raman_active": false, "kinetic_energy": "C 59%, N 40%", "motion": "stretches C–N"}, {"frequency_cm-1": 2139, "symmetry": "Ag", "relative_intensity": null, "raman_active": true, "kinetic_energy": "C 60%, N 40%", "motion": "stretches C–N"}, {"frequency_cm-1": 2990, "symmetry": "Ag", "relative_intensity": null, "raman_active": true, "kinetic_energy": "H 94%", "motion": "stretches C–H"}, {"frequency_cm-1": 3005, "symmetry": "Au", "relative_intensity": 3, "raman_active": false, "kinetic_energy": "H 94%", "motion": "stretches C–H symmetrically"}, {"frequency_cm-1": 3054, "symmetry": "Ag", "relative_intensity": null, "raman_active": true, "kinetic_energy": "H 91%", "motion": "stretches C–H antisymmetrically"}, {"frequency_cm-1": 3075, "symmetry": "Au", "relative_intensity": 1, "raman_active": false, "kinetic_energy": "H 91%", "motion": "stretches C–H antisymmetrically"}, {"frequency_cm-1": 3383, "symmetry": "Au", "relative_intensity": 27, "raman_active": false, "kinetic_energy": "H 95%", "motion": "stretches N–H symmetrically"}, {"frequency_cm-1": 3385, "symmetry": "Ag", "relative_intensity": null, "raman_active": true, "kinetic_energy": "H 95%", "motion": "stretches N–H"}, {"frequency_cm-1": 3475, "symmetry": "Au", "relative_intensity": 30, "raman_active": false, "kinetic_energy": "H 92%", "motion": "stretches N–H antisymmetrically"}, {"frequency_cm-1": 3476, "symmetry": "Ag", "relative_intensity": null, "raman_active": true, "kinetic_energy": "H 92%", "motion": "stretches N–H antisymmetrically"}]}, "structure": {"cell": {"a": 5.885, "b": 6.172, "c": 7.075, "alpha": 65.88, "beta": 78.5, "gamma": 83.37}, "sites": [["Ag", "2i", 0.0638, 0.2231, 0.1071], ["C", "2i", 0.3815, 0.0128, 0.5626], ["C", "2i", 0.3901, 0.7207, 0.1207], ["N", "2i", 0.2638, 0.7861, 0.6732], ["N", "2i", 0.4197, 0.2763, 0.9702], ["H", "2i", 0.2324, 0.7261, 0.5663], ["H", "2i", 0.2702, 0.1403, 0.4569], ["H", "2i", 0.3692, 0.6609, 0.7639], ["H", "2i", 0.4001, 0.0816, 0.6785], ["S", "2i", 0.1247, 0.7085, 0.2472]], "relaxed_in": "r²SCAN+rVV10", "starting_structure": "a measured one from the Crystallography Open Database"}, "ground_state": {"method": "r²SCAN+rVV10", "program": "dft", "energy_above_hull_meV_per_atom": 173, "magnetic_order": "none"}, "notes_on_the_results": {"notes": ["The Born charges, as means over directions and each element's atoms, are 1.07 for Ag, 0.60 for C, −1.00 for N, 0.17 for H and −0.93 for S. A line's dipole needn't follow from the mean Born charges, since their principal values run from −0.25 to 2.97 for C, from −2.27 to −0.50 for N, from −0.14 to 0.65 for H and from −1.67 to −0.47 for S.", "The remaining notes are on the crystal's structure and ground state.", "Its volume ends 6% smaller than in the measured structure from which it began.", "The crystal's strongest bonds, judged by their lengths, formed layers before its relaxation, and now form a three-dimensional network."]}, "run_times": {"this_property": ["r²SCAN+rVV10 finite-difference Γ-point phonons with their ground state (20 atoms, 48 k-points): 1.8 min on 16 vCPUs (AMD EPYC).", "r²SCAN DFPT permittivity and Born charges with their ground state (20 atoms, 48 k-points, further k-points of its own for the field's response): 14 s on 16 vCPUs (AMD EPYC).", "Together these used 33 vCPU-minutes."]}}